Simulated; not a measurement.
{"formula": "SrZnCl4", "space_group": "I4_1/a", "property": "refractive index and optical absorption", "method": {"name": "r²SCAN+rVV10 by independent particles, moved to HSE06's gap, without excitons, local fields, phonons or spin–orbit coupling", "program": "dft", "known_error": "In our tests on 54 crystals with direct gaps over 1.2 eV, it missed the refractive index measured below the gap by 3% on average, while Abbe numbers were about a quarter too high, and absorption near the edge was often only half the measured."}, "notes": ["The onsets rest on HSE06's gap, which is too narrow in such halides, and leave out excitons, which lower a real edge and so take back part of that error. In our tests on five, that gap lay from 1.5 eV under the measured edge of absorption to 0.3 above it.", "The remaining notes are on the crystal's structure and ground state.", "The gap of a halide in r²SCAN+rVV10 is typically 25 to 35% too narrow, by our tests."], "caution": "The crystal's structure or ground state is in some doubt; see the notes after the results.", "values": {"refractive_index_at_long_wavelengths": 1.76, "electronic_permittivity": 3.08, "refractive_index_at_589_nm": 1.78, "refractive_index_at_589_nm_by_polarisation": {"across c": 1.79, "along c": 1.77}, "birefringence_at_long_wavelengths": 0.015, "birefringence_at_589_nm": 0.017, "abbe_number": 45, "onset_of_direct_absorption_at_1_per_μm_eV": 6.09, "onset_above_band_gap_eV": 0.03, "onset_of_direct_absorption_at_10_per_μm_eV": 6.58, "direct_absorption_at_589_nm_per_μm": 0, "efficiency_of_an_ideal_solar_cell_0.5_μm_thick_by_direct_absorption_percent": 0.0}, "structure": {"origin_choice": 2, "cell": {"a": 6.468, "c": 14.276}, "sites": [["Sr", "4a", 0, 0.25, 0.125], ["Zn", "4b", 0, 0.25, 0.625], ["Cl", "16f", 0.1572, 0.0078, 0.2927]], "relaxed_in": "r²SCAN+rVV10", "starting_structure": "a calculated one from the Materials Project"}, "ground_state": {"method": "r²SCAN+rVV10", "program": "dft", "energy_above_hull_meV_per_atom": 0, "magnetic_order": "none"}, "notes_on_the_results": {"notes": ["Every transition is moved up by 0.85 eV, which makes the least direct gap 6.06 eV, as in HSE06. That is also its band gap.", "The transition across r²SCAN+rVV10's least direct gap, at Γ, is allowed: its Kane energy 2|p|²/m is 3.96 eV, as a mean over polarisations (5.9 across c and 0.00 along c). That is summed over the 2 transitions within about 0.03 eV of the lowest. Another strong transition lies only 0.14 eV higher, and isn't counted.", "Some polarisation reaches 1 per μm at 6.08 eV, and at 6.21 eV all of them do, a spread of 0.14 eV. By axis, it is first reached at 6.08 eV across c and 6.21 eV along c.", "Up to 13 eV, the mean ε₂, smoothed, has peaks of 2.3 at 7.4 eV and 5.7 at 9.5 eV.", "The remaining notes are on the crystal's structure and ground state.", "Only estimates put some other structures of this formula higher, so one may still be lower. They rest partly on a stored DFT result in the DFT code's r²SCAN, shifted by a fit to the scale of the DFT code's r²SCAN+rVV10, and partly on a structure that a learned potential relaxed, and DFT didn't."]}, "run_times": {"this_property": ["HSE06 single point with band energies (12 atoms, 16 k-points, bands at 3 k-points): 16 s on 16 vCPUs (AMD EPYC).", "r²SCAN+rVV10 single point with independent-particle optics, 2 runs (12 atoms, 75 k-points): 25 s (1 k-point for the optics, 42 empty bands) and 2.4 min (65 empty bands) on 4 vCPUs (AMD EPYC).", "Together these used 16 vCPU-minutes."]}}